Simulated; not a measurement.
{"formula": "Cu3TeS", "space_group": "P2_1/m", "property": "relaxed structure and formation energy", "method": {"name": "r²SCAN+rVV10", "program": "dft", "known_error": "On layered crystals in our tests, it missed measured formation enthalpies by 0.08 eV per atom and volumes by 1.9% on average. Its competing phases and elements may have used any of our builds. Put on one zero, their energies agreed within 0.13 meV per atom in nine of ten, but about one magnetic run in fifty ended in another state."}, "notes": ["DFT took every step of the relaxation. No distortion of lower symmetry was looked for, except any that an order of spins or orbitals brings, so the crystal may be unstable against one.", "The values with spin–orbit coupling rest on a further run, with no atom moved. All the others leave it out.", "The hull is built from a list of measured and predicted phases of these elements, in the same method. Most of those were relaxed by a learned potential and then loosely by DFT, which in a few left the potential's cell as it was.", "In our tests the cohesive energies of 22 transition metals missed by 0.4 eV per atom on average, and a compound carries its elements' errors in proportion.", "The states at the Fermi level are averaged over about 0.1 eV.", "A label such as Cu1 counts that element's sites, in the structure's order.", "The formation energy is relative to fcc Cu, trigonal Te and orthorhombic S₈.", "Our list of phases has no other structure of this formula, so none was compared."], "caution": "Some of these results are doubtful; see the notes after them.", "structure": {"cell": {"a": 5.409, "b": 4.105, "c": 8.151, "beta": 90.73}, "sites": [["Cu", "2e", 0.0055, 0.25, 0.3075], ["Cu", "2e", 0.4966, 0.25, 0.3069], ["Cu", "2e", 0.5769, 0.25, 0.8832], ["Te", "2e", 0.2446, 0.25, 0.604], ["S", "2e", 0.2419, 0.25, 0.0852]], "relaxed_in": "r²SCAN+rVV10", "before_relaxation": {"source": "a calculated one from the Alexandria database", "space_group": "P2_1/m", "cell": {"a": 5.36, "b": 4.096, "c": 9.399, "beta": 93.71}, "sites": [["Cu", "2e", 0.0601, 0.25, 0.3208], ["Cu", "2e", 0.5688, 0.25, 0.2779], ["Cu", "2e", 0.6803, 0.25, 0.8018], ["Te", "2e", 0.224, 0.25, 0.5986], ["S", "2e", 0.2489, 0.25, 0.1116]]}}, "values": {"formation_energy_eV_per_atom": -0.092, "energy_above_hull_meV_per_atom": 78, "cohesive_energy_eV_per_atom": 3.69, "band_gap_eV": 0.0, "states_at_fermi_level_per_eV_per_atom": 0.55, "unenhanced_sommerfeld_coefficient_mJ_per_K2_per_mol_of_atoms": 1.31, "density_g_per_cm3": 6.43, "volume_Å3_per_atom": 18.1, "magnetic_order": "none", "formation_energy_with_spin_orbit_eV_per_atom": -0.089, "band_gap_with_spin_orbit_eV": 0.0, "states_at_fermi_level_with_spin_orbit_per_eV_per_atom": 0.55, "dimensions_of_bonding": 3, "is_polar": false, "nearest_neighbours_Å": {"Cu–S": 2.23, "Cu–Te": 2.57}, "neighbours": {"Cu1": "1 S at 2.23 Å, 3 Te (2 at 2.57 and 1 at 2.73 Å) and 2 Cu at 2.66 and 2.75 Å [CuSTe₃, with angles of 90, 106, 117 and 123°]", "Cu2": "1 S at 2.26 Å, 3 Te (2 at 2.58 and 1 at 2.79 Å) and 4 Cu (2 at 2.60, 1 at 2.66 and 1 at 2.75 Å)", "Cu3": "3 S (2 at 2.29 and 1 at 2.46 Å), 4 Cu (2 at 2.60 and 2 at 2.93 Å) and 1 Te at 2.88 Å", "Te": "7 Cu at 2.57 to 2.88 Å", "S": "5 Cu at 2.23 to 2.46 Å"}, "lowest_mixture_of_other_formulas": [{"formula": "Cu3S2", "space_group": "P-42_1m", "share_of_atoms": 0.5, "formation_energy_eV_per_atom": -0.267, "structure_is_by_analogy": true}, {"formula": "Cu7Te4", "space_group": "P-3m1", "share_of_atoms": 0.275, "formation_energy_eV_per_atom": -0.071, "structure_is_from": "OQMD"}, {"formula": "Cu5Te4", "space_group": "Pmm2", "share_of_atoms": 0.225, "formation_energy_eV_per_atom": -0.076, "structure_is_from": "our own calculations"}], "energy_above_that_mixture_meV_per_atom": 78, "lower_form_from_a_second_start": {"space_group": "P2_1/m", "cell": {"a": 6.201, "b": 3.882, "c": 7.855, "beta": 84.1}, "sites": [["Cu", "2e", 0.0436, 0.25, 0.384], ["Cu", "2e", 0.4661, 0.25, 0.3833], ["Cu", "2e", 0.537, 0.25, 0.8889], ["Te", "2e", 0.224, 0.25, 0.6702], ["S", "2e", 0.2841, 0.25, 0.1438]]}}, "notes_on_the_results": {"notes": ["The crystal's relaxation moved far from the starting structure.", "Through its 3 Te and 1 S, Cu1 shares edges with 4 Cu, and corners with 14 Cu (Cu–S/Te–Cu 96 to 170°). Through its 3 Te and 1 S, Cu2 shares edges with 6 Cu, and corners with 10 Cu (Cu–S/Te–Cu 95 to 147°). Through its 1 Te and 3 S, Cu3 shares edges with 4 Cu, and corners with 10 Cu (Cu–S/Te–Cu 95 to 170°).", "The crystal's strongest bonds, judged by their lengths, formed layers before its relaxation, and now form a three-dimensional network. A bond that joins them, Cu–S, has shortened from 3.83 to 2.46 Å.", "Started from a learned potential's guess instead, DFT relaxes the crystal into another form, with space group P2_1/m and 18.81 Å³ per atom, which is 19 meV per atom lower, and which the energy above the hull doesn't count.", "Neighbours in that form: Cu1 has 1 S at 2.28 Å, 3 Te (1 at 2.61 and 2 at 2.62 Å) and 3 Cu (1 at 2.62 and 2 at 2.68 Å) [CuSTe₃ tetrahedron, angles 96 to 118°]. Cu2 has 1 S at 2.29 Å, 3 Te (1 at 2.58 and 2 at 2.73 Å) and 5 Cu (1 at 2.62, 2 at 2.73 and 2 at 2.89 Å) [CuSTe₃ tetrahedron, angles 90 to 118°]. Cu3 has 3 S (2 at 2.24 and 1 at 2.41 Å), 4 Cu (2 at 2.62 and 2 at 2.89 Å) and 1 Te at 2.72 Å [CuS₃Te tetrahedron, angles 95 to 120°]. Te has 7 Cu at 2.58 to 2.73 Å. S has 5 Cu at 2.24 to 2.41 Å.", "The other values and the later notes are of the crystal, and not of that form.", "No lower state came from starting with parallel spins."]}, "run_times": {"relaxation_and_ground_state": ["The learned potential PET-MAD, first guess at the structure, which DFT may not use (10 atoms): 16 s on 4 vCPUs (AMD EPYC).", "r²SCAN+rVV10 single point, 4 runs (10 atoms): from 14 s (180 k-points, light settings) to 17 s (48 k-points, spin-polarised) on 4 vCPUs (AMD EPYC), summing to 62 s.", "r²SCAN+rVV10 single point, 6 runs (10 atoms): from 8 s (180 k-points, spin-polarised, light settings) to 15 s (500 k-points) on 16 vCPUs (AMD EPYC), summing to 61 s.", "r²SCAN+rVV10 relaxation, 4 runs (10 atoms): from 6 s (80 k-points, 2 steps) to 20 s (200 k-points, 8 steps) on 16 vCPUs (AMD EPYC), summing to 60 s.", "r²SCAN+rVV10 single point with band energies (10 atoms, 240 k-points, bands at 324 k-points): 17 s on 16 vCPUs (Intel Xeon).", "r²SCAN+rVV10 single point with density of states (10 atoms, 96 k-points, 768-point k-mesh for the density of states): 11 s on 16 vCPUs (AMD EPYC).", "r²SCAN+rVV10+SOC single point with density of states (10 atoms, 96 k-points, 768-point k-mesh for the density of states): 33 s on 16 vCPUs (AMD EPYC).", "Together these used 54 vCPU-minutes."]}}